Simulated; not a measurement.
{"formula": "Sr5(AsO4)3F", "space_group": "P6_3/m", "property": "Bader charges", "method": {"name": "r²SCAN, with Bader's analysis of the density", "program": "our DFT code", "known_error": "In our tests on over 100 crystals, our DFT code's and VASP's mean charges of an element differed by 0.01 e in the median, and by about 0.3 e at most, in perchlorates, where our DFT code's match a calculation with all the electrons."}, "notes": ["A Bader charge is not an oxidation state: in a salt it's usually smaller, and in an alloy it also counts how the atoms share the space.", "Our own script averages the atoms' charges, and gives any maximum of the density on a bond between two like atoms of a non-metal or metalloid to those atoms.", "The remaining notes are on the crystal's structure and ground state.", "The gap in r²SCAN is typically 20 to 30% too narrow, by our tests."], "values": {"mean_charges_e": {"Sr": 1.68, "As": 2.78, "O": -1.32, "F": -0.87}, "mean_basin_volumes_Å3": {"Sr": 17.0, "As": 7.8, "O": 16.2, "F": 19.3}}, "structure": {"cell": {"a": 10, "c": 7.423}, "sites": [["Sr", "4f", "1/3", "2/3", 0.0008], ["Sr", "6h", 0.0104, 0.25, 0.25], ["As", "6h", 0.3997, 0.3684, 0.25], ["O", "6h", 0.1624, 0.6776, 0.25], ["O", "6h", 0.5299, 0.1251, 0.25], ["O", "12i", 0.0914, 0.3433, 0.5675], ["F", "2a", 0, 0, 0.25]], "relaxed_in": "r²SCAN", "starting_structure": "a measured one from the Crystallography Open Database"}, "ground_state": {"method": "r²SCAN", "program": "our DFT code", "energy_above_hull_meV_per_atom": 0, "magnetic_order": "none"}, "run_times": {"this_property": ["Our DFT code, r²SCAN single point with Bader charges (42 atoms, 80 k-points): 15 s on 16 vCPUs (AMD EPYC)."]}}